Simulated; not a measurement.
{"formula": "YbRu2Ge2", "space_group": "I4/mmm", "property": "magnetic moments under pressure", "method": {"name": "r²SCAN, from cells of slightly less and more volume with the shape and atoms relaxed, at 0 K", "program": "dft", "known_error": "In our tests of r²SCAN on three strongly magnetic metals, the net moment's fall with pressure was within 12% of the measured one in two of them, but three times too small in YFe₂, and in 29 crystals whose d ln m/d ln V was 1 or more, another meta-GGA found no magnetic order in half, and typically differed by a factor of two in the rest."}, "notes": ["The values leave out spin–orbit coupling.", "The remaining notes are on the crystal's structure and ground state.", "r²SCAN binds trivalent Yb too weakly, by about 0.6 eV for each Yb atom beyond its usual error, and divalent YbCl₂ by 0.4, in our tests against measurement. It also puts Yb's filled 4f levels too high, which narrows the gap of a compound of divalent Yb or closes it."], "caution": "Some of these results are doubtful; see the notes after them.", "values": {"log_moment_slope_with_log_volume": null, "hydrostatic_bulk_modulus_GPa": 129}, "structure": {"cell": {"a": 4.237, "c": 9.861}, "sites": [["Yb", "2a", 0, 0, 0], ["Ru", "4d", 0, 0.5, 0.25], ["Ge", "4e", 0, 0, 0.3685]], "relaxed_in": "r²SCAN", "starting_structure": "a calculated one from the Materials Project"}, "ground_state": {"method": "r²SCAN", "program": "dft", "energy_above_hull_meV_per_atom": 0, "magnetic_order": "antiferromagnetic"}, "notes_on_the_results": {"notes": ["With 2% less and more volume (steps of 0.02 in ln V), and the shape and atoms relaxed, in the same magnetic order, the pressure changes by +2.72 and −2.43 GPa, which is a bulk modulus of 129 GPa. Each 1% of volume changes a by 0.31% and c by 0.37%.", "The integral of the spin density's size, which is 0.07 μB per atom, changes by +3.42% when squeezed and by −0.69% when stretched. Those make no single slope, as where the spin state changes. The squeezed side alone gives a d ln m/d ln V of −1.71 and the stretched side −0.35, and neither counts as a result.", "The remaining notes are on the crystal's structure and ground state.", "DFT often gives a metal weak moments that the real one lacks, so this one's may not be real.", "Spin–orbit coupling takes the ground state's density of states at the Fermi level from 1.13 to 1.65 per eV per atom. So large a change may come from a sharp peak, and is then unreliable.", "Spin–orbit coupling takes the ground state's largest spin moment from 0.30 to 0.20 μB."]}, "run_times": {"this_property": ["r²SCAN relaxation in a fixed cell, 5 runs (10 atoms, 540 k-points, spin-polarised): from 4.6 min to 6.5 min (both of those: 3 steps) on 16 vCPUs (AMD EPYC), summing to 28 min.", "r²SCAN relaxation in a fixed cell, 4 runs (10 atoms, 540 k-points, spin-polarised): from 9.3 min (3 steps) to 19 min (4 steps) on 32 vCPUs (AMD EPYC), summing to 57 min.", "r²SCAN relaxation in a fixed cell, with its SCF unconverged, 4 runs (10 atoms, 540 k-points, spin-polarised): 3.1 to 3.4 min each on 16 vCPUs (AMD EPYC), summing to 13 min.", "Together these used 41 vCPU-hours."]}}